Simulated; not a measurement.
{"formula": "CaAg2Ga4", "space_group": "C2/m", "property": "orbital make-up of the electronic states", "method": {"name": "r²SCAN, with Löwdin's projections of the states", "program": "our DFT code", "known_error": "In our tests on 61 crystals, our DFT code and VASP agreed within 0.05 eV on a centre and 1 point on a share nine times in ten, but another choice of orbitals often changes a share by 10 to 60% of itself, and typically moves a centre by 0.1 eV, or by 0.3 for an early metal's d and 0.7 for a metal's p."}, "notes": ["Our DFT code projects the states on free atoms' orbitals, made orthogonal by Löwdin's method, and our own script averages over energy, so counts and shares are approximate.", "A shell's centre is the mean energy of the middle 80% of its filled states, over all its element's atoms, and its marks are the means around their 10% and 90% points. Its count includes its share of the bonds, so a formally empty shell has one too.", "Energies are from the Fermi level, and states are counted down to −12 eV, or −17 for Ga 4s and Ga 4p. A shell may have gaps between its marks, so its centre is a mean and needn't be a level. Weight in a distant band can pull a mark far out, and the centre too.", "Densities of states are of both spins, and are converged to about 5%, except beside narrow peaks and in dips. Those at the Fermi level are averaged over about 0.1 eV, so beside a steep edge they take in its tail.", "The rest of the states lies in shells that aren't named, such as most elements' outer s, or in no orbital, as between the atoms. Most metals' empty p shells aren't projected on, so their neighbours' counts and shares take in part of that weight.", "The empty d shell of Ca is projected on for the shares, and not for the counts.", "The d shell of Ca is wide enough to take in part of the neighbours' states, so its weight at the Fermi level can be too high."], "values": {"filled_shells": {"Ag 4d": {"electrons_per_atom": 9.8, "centre_eV": -5.3, "lower_mark_eV": -6.3, "upper_mark_eV": -4.1}, "Ga 4s": {"electrons_per_atom": 1.2, "centre_eV": -6.44, "lower_mark_eV": -9.4, "upper_mark_eV": -1.7}, "Ga 4p": {"electrons_per_atom": 2.4, "centre_eV": -3.28, "lower_mark_eV": -7.6, "upper_mark_eV": -0.6}}, "states_at_the_fermi_level_per_eV_per_atom": 0.35, "mean_states_per_eV_per_atom_in_ranges_from_the_fermi_level": {"−1.5 to 0 eV": 0.36, "−0.3 to 0 eV": 0.38, "0 to 0.3 eV": 0.33, "0 to 1.5 eV": 0.35}, "shares_at_the_fermi_level_percent": {"Ga 4p": 57, "Ca 3d": 15, "Ga 4s": 12, "Ag 4d": 5, "the rest": 11}, "states_at_the_fermi_level_per_eV_per_atom_of_its_element": {"Ca 3d": 0.36, "Ag 4d": 0.063, "Ga 4s": 0.073, "Ga 4p": 0.35}}, "structure": {"cell": {"a": 9.244, "b": 6.702, "c": 5.174, "beta": 123.25}, "sites": [["Ca", "2a", 0, 0, 0], ["Ag", "4i", 0.4308, 0, 0.1809], ["Ga", "8j", 0.1846, 0.194, 0.6544]], "relaxed_in": "r²SCAN", "starting_structure": "a calculated one from the Alexandria database"}, "ground_state": {"method": "r²SCAN", "program": "our DFT code", "energy_above_hull_meV_per_atom": 112, "magnetic_order": "none"}, "notes_on_the_results": {"notes": ["Within 1.5 eV of the Fermi level the density of states, per eV and atom and averaged over about 0.1 eV, is highest (0.43) at +1.40 eV. Within 1.5 eV of the Fermi level it is lowest (0.28) at +0.40 eV."]}, "run_times": {"this_property": ["Our DFT code, r²SCAN single point with density of states, 2 runs (7 atoms, 392 k-points, 2,535-point k-mesh for the density of states): 25 to 28 s each on 16 vCPUs (AMD EPYC).", "Of these, the runs added for the analysis of the shells (methods run: r²SCAN) used 7.5 vCPU-minutes.", "Of these, the runs added for the analysis of the Fermi level (methods run: r²SCAN) used 6.7 vCPU-minutes.", "A calculation may also rest on runs that weren't added for it."]}}